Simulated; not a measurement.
{"subject": "A step of wet etching: the Ga–As bond of GaCl₂(H₂O)–AsH₂, attacked in water by HCl, with 3 further water molecules", "context": "The cluster is a free molecule that stands for one site of GaAs, with no lattice to hold it. A metal starts with at most four neighbours here, fewer than it has in many solids, and so may react far more easily than its film. Its levels include its uptake of water, which is taken to be fast, so they aren't like for like with a nonmetal's. It can take up only the case's own few waters, which it shares with any second metal, so it may still have too few. The etchant is met in hydrochloric acid and the SC-2 clean. Clusters and etchants are crossed systematically, so this needn't be a workable etch, and one step's rate isn't a film's etch rate.", "cluster_smiles": "[OH2]->[Ga:1]([Cl])([Cl])[AsH2:2]", "etchant_smiles": "[ClH:3]", "numbered_atoms": "1 is the centre, 2 leaves it, and 3 or an atom like it attacks. Protons on N, O, S and halogens are free to move, so the names are of the starting forms.", "total_charge": 0, "method": {"search": "A learned potential (OrbMol-v2), with a correction for the solvent that we fitted to DFT, searched at random for the complexes, intermediates and saddles, with protons passing directly or by way of the other molecules. It kept only paths on which the named etchant breaks the named bond, though a water may bind the centre too, and which leave the cluster's other bonds whole. So an attack by another of the molecules, on another bond or on a capping group may be faster. Most of that search ran on a quicker network that we taught to copy the potential, which then refined the lowest. A second search tried more of the waters on each metal, and other ways of sharing them and their protons, at the minima and saddles of the likelier paths, and a third did so again at those that then seemed to decide the barrier. DFT converged those that seemed clearly lower, and ωB97M-V chose among them. B3LYP-D4 binds each of a metal's ligands about 10 kJ/mol more weakly than ωB97M-V. That, and its liking for H₃O⁺, were then allowed for in choosing those forms, the paths and the side wells. All structures are closed shells, so no path by way of radicals, or of the solid's own electrons and holes, was searched.", "structures_and_vibrations": "B3LYP-D4 in PySCF, in a C-PCM continuum of water with SMD's radii (but at least 2 Å for metals), then converged the lowest candidates, followed each saddle downhill to both its ends by relaxations in short steps, and gave the vibrations, by differences of its forces. Its basis is def2-SVP on H to F, and def2-TZVP on heavier atoms without the main groups' f functions, with diffuse functions on N, chalcogens and halogens. Every structure, vibration and energy here is from DFT or beyond. ", "energies": "Final energies are single points by PySCF, in the def2-TZVPD basis with density fitting, in SMD's continuum of water at 25 °C, with SMD18's radii for Br and I and at least 2 Å for each metal. Elements past Kr have def2's scalar-relativistic core potentials, and there is no other relativity, no spin–orbit coupling and no counterpoise correction. The second continuum is C-PCM, with 1.2 times the van der Waals radii (1.32 Å for H, and at least 2.4 Å for metals) and no surface tensions. The values in a vacuum are on the same structures. There most ions with two or more negative charges don't bind their last electrons, which only the basis holds in. CCSD(T) is a composite estimate of its basis limit in a vacuum, with ωB97M-V's solvation energy added: Hartree–Fock in quadruple zeta, MP2's correlation extrapolated from triple and quadruple zeta (both by PySCF), and Psi4's DLPNO-CCSD(T) less its local MP2 in triple zeta, with its normal cut-offs, but for a tight one on pairs and looser ones on triples. The bases are jun-cc-pV(n+d)Z for H, B to F and Al to Cl, cc-pwCVnZ for the d block, and aug-cc-pwCVnZ less its highest diffuse shell for the heavier p block, with core potentials from Cu on. The d block's outer cores and the heavier p block's d shells are correlated, and other cores are frozen. On 14 small reactions of ours, the local approximation was 0.014 eV (0.6% of their mean size) from canonical CCSD(T) on average, and at most 0.04 eV (3%), and bound every complex a little too weakly.", "charges_and_bond_orders": "Charges, Wiberg's bond orders (both in intrinsic atomic orbitals) and frontier levels are ωB97M-V's in SMD. Atoms are numbered by their lines in that point's own structure, and angles are in degrees.", "free_energies": "A free energy adds to each method's energy the zero-point and thermal terms of a rigid rotor and harmonic oscillator, with Grimme's free-rotor entropy for soft modes, at 1 mol/L. Each state is the lowest arrangement that was found for it, with no symmetry number or entropy of conformers, so values are for one bond. Changes of conformer and of hydrogen bonds, the moves of protons away from an intermediate's centre or within the reactants' and products' complexes, and a metal's uptake of water are all taken to be fast.", "barriers_and_rates": "The barrier is the largest rise in free energy along the path, from the separate reactants, their complex, or any intermediate that is reached before that rise's top. B3LYP-D4, with estimated thermal terms, judges which minima off the path are so reached. But where such a minimum seemed deep enough to raise the barrier, and its way in lay within about 30 kJ/mol of that top, ωB97M-V at 25 °C settles it for all methods. Every method's barrier is along the path that is lowest by ωB97M-V, which needn't be its own lowest. Rates are Eyring's, with no tunnelling or recrossing. The continuum is that of pure water at 25 °C at every temperature, which is a rough stand-in for a hot or concentrated bath, and its own entropy is counted in the energy. Bringing molecules together costs a gas's entropy here, so a barrier from the separate reactants probably grows too fast with temperature, by roughly 15 kJ/mol in 100 K, and these rates give no reliable activation energy."}, "known_errors": "These calculations missed their check against measurements, in every method. On 31 measured rates of molecules in water, ωB97M-V's barriers are 13 kJ/mol (17%) off on average, which is over a hundredfold in rate. It orders 49 of 53 clearly different pairs of molecules' rates rightly, but its differences are about as far off as the measured ones are large. Against 19 etch rates of Si, Ge and their compounds, each taken as one site's barrier, it's 27 kJ/mol (30%) off, and orders only 16 of 21 clear pairs rightly, so it doesn't predict selectivities. Its 22 activation energies are 30 kJ/mol (51%) too low on average. No molecule tested an oxidation, fluoride's attack on Si, or any bond of Si or Ge but Si–O, and nothing tested HfO₂, ZrO₂, a low-k film or any III–V compound but AlN. For metals, ωB97M-V's barriers are 15 kJ/mol (29%) too low on average for eight exchanges on dissolved Al and Ga. Against nine etch rates of metals' oxides they are 44 (54%) too low, and order only 8 of 14 clear pairs rightly. In our own tests, three new searches in place of the one, with an earlier and less thorough way of following them up, moved 102 barriers by 4 kJ/mol (6%) on average, 13 of them by over 10, and by at most 26. Converging and vibrating the structures again in a triple-zeta basis on every atom moved 21 smaller cases' barriers by 1.2 kJ/mol (1.4%) on average, and by at most 4. The forces leave out the grid's response. Adding it, on a finer grid, moved 34 structures' free energies by 0.3 kJ/mol on average (0.4% of a typical barrier), and by at most 3.", "separate_reactants": {"about": "The zero of every level is the cluster alone at 1 mol/L, and the etchant together with its waters at 1 mol/L, each in the continuum. That leaves out the coming together of Cl⁻ and H₃O⁺ from a dilute bath, whose free energy is +22 kJ/mol by ωB97M-V at 1 mol/L, from three waters round each. Its metal has taken up no more water there, so the other levels include any that it then binds.", "cluster": {"centre": "Ga2", "centre's_charge": 0.76, "centre's_neighbours": [{"atoms": "Ga2–As5", "group": "AsH₂, which leaves", "length_ang": 2.421, "bond_order": 0.99, "charge": -0.07}, {"atoms": "Ga2–O1", "group": "OH₂", "length_ang": 2.053, "bond_order": 0.36, "charge": -0.67, "hydrogen_bonds_accepted": 0, "angle_from_the_leaving_atom": 109}, {"atoms": "Ga2–Cl3", "group": "Cl", "length_ang": 2.235, "bond_order": 0.81, "charge": -0.44, "hydrogen_bonds_accepted": 0, "angle_from_the_leaving_atom": 119}, {"atoms": "Ga2–Cl4", "group": "Cl", "length_ang": 2.241, "bond_order": 0.8, "charge": -0.45, "hydrogen_bonds_accepted": 0, "angle_from_the_leaving_atom": 119}], "highest_filled_eV": -9.093, "lowest_empty_eV": 0.438}, "etchant_with_its_waters": {"molecules": "Cl⁻ + H₃O⁺ + 2 H₂O", "highest_filled_eV": -9.665}}, "mechanism": "binding first: the metal takes a new group, beside its waters or in place of one, and the bond breaks afterwards", "lowest_path_found": [{"point": "the reactants' complex", "molecules": "AsGaH₄OCl₂ + Cl⁻ + H₃O⁺ + 2 H₂O", "free_energy_at_25_C_kJ_per_mol": {"ωB97M-V": 6.2, "PBE0-D3(BJ)": 0.2, "r²SCAN-D4": 4.2, "LC-ωPBE-D3(BJ)": 2.5, "ωB97M-V in C-PCM": 6.3}, "energy_without_thermal_terms_by_ωB97M-V_kJ_per_mol": -48.0, "centre": "Ga2", "centre's_charge": 0.76, "centre's_neighbours": [{"atoms": "Ga2–As5", "group": "AsH₂, which leaves", "length_ang": 2.425, "bond_order": 0.95, "charge": -0.09}, {"atoms": "Ga2–O1", "group": "OH₂", "length_ang": 1.995, "bond_order": 0.41, "charge": -0.7, "hydrogen_bonds_accepted": 0, "angle_from_the_leaving_atom": 110}, {"atoms": "Ga2–Cl3", "group": "Cl", "length_ang": 2.242, "bond_order": 0.8, "charge": -0.45, "hydrogen_bonds_accepted": 0, "angle_from_the_leaving_atom": 117}, {"atoms": "Ga2–Cl4", "group": "Cl", "length_ang": 2.243, "bond_order": 0.79, "charge": -0.45, "hydrogen_bonds_accepted": 0, "angle_from_the_leaving_atom": 120}], "imaginary_modes_counted_as_real_per_cm": ["6i"]}, {"point": "saddle 1", "what": "Between the two ends of its descents, Ga2–Cl6 forms.", "unstable_mode_per_cm": "50i", "that_mode_mostly_changes": ["Ga2–Cl6"], "free_energy_at_25_C_kJ_per_mol": {"ωB97M-V": 42.4, "PBE0-D3(BJ)": 42.5, "r²SCAN-D4": 43.6, "LC-ωPBE-D3(BJ)": 46.4, "ωB97M-V in C-PCM": 47.4}, "energy_without_thermal_terms_by_ωB97M-V_kJ_per_mol": -20.1, "centre": "Ga2", "centre's_charge": 0.64, "centre's_neighbours": [{"atoms": "Ga2–As5", "group": "AsH₂, which leaves", "length_ang": 2.438, "bond_order": 0.97, "charge": -0.08}, {"atoms": "Ga2–Cl3", "group": "Cl", "length_ang": 2.423, "bond_order": 0.57, "charge": -0.53, "hydrogen_bonds_accepted": 1, "angle_from_the_leaving_atom": 99}, {"atoms": "Ga2–Cl4", "group": "Cl", "length_ang": 2.245, "bond_order": 0.8, "charge": -0.43, "hydrogen_bonds_accepted": 0, "angle_from_the_leaving_atom": 128}, {"atoms": "Ga2–Cl6", "group": "Cl", "length_ang": 2.65, "bond_order": 0.4, "charge": -0.62, "hydrogen_bonds_accepted": 1, "angle_from_the_leaving_atom": 90}, {"atoms": "Ga2–O7", "group": "OH₂", "length_ang": 2.104, "bond_order": 0.33, "charge": -0.65, "hydrogen_bonds_accepted": 1, "angle_from_the_leaving_atom": 126}]}, {"point": "intermediate 1", "what": "an intermediate with the bond whole, and a new group other than water on the metal", "molecules": "AsGaH₂Cl₃⁻ + H₃O⁺ + 3 H₂O", "free_energy_at_25_C_kJ_per_mol": {"ωB97M-V": -16.3, "PBE0-D3(BJ)": -24.5, "r²SCAN-D4": -16.5, "LC-ωPBE-D3(BJ)": -22.3, "ωB97M-V in C-PCM": -15.0}, "energy_without_thermal_terms_by_ωB97M-V_kJ_per_mol": -67.2, "centre": "Ga2", "centre's_charge": 0.61, "centre's_neighbours": [{"atoms": "Ga2–As5", "group": "AsH₂, which leaves", "length_ang": 2.435, "bond_order": 0.94, "charge": -0.1}, {"atoms": "Ga2–Cl3", "group": "Cl", "length_ang": 2.283, "bond_order": 0.71, "charge": -0.45, "hydrogen_bonds_accepted": 1, "angle_from_the_leaving_atom": 113}, {"atoms": "Ga2–Cl4", "group": "Cl", "length_ang": 2.286, "bond_order": 0.71, "charge": -0.45, "hydrogen_bonds_accepted": 1, "angle_from_the_leaving_atom": 112}, {"atoms": "Ga2–Cl6", "group": "Cl", "length_ang": 2.256, "bond_order": 0.77, "charge": -0.46, "hydrogen_bonds_accepted": 0, "angle_from_the_leaving_atom": 118}], "imaginary_modes_counted_as_real_per_cm": ["12i"]}, {"point": "saddle 2", "what": "Between the two ends of its descents, H11 moves from O1 to As5.", "unstable_mode_per_cm": "820i", "that_mode_mostly_changes": ["O1–H11", "As5–H11"], "free_energy_at_25_C_kJ_per_mol": {"ωB97M-V": 32.9, "PBE0-D3(BJ)": 19.6, "r²SCAN-D4": 24.5, "LC-ωPBE-D3(BJ)": 16.0, "ωB97M-V in C-PCM": 38.4}, "energy_without_thermal_terms_by_ωB97M-V_kJ_per_mol": -12.6, "centre": "Ga2", "centre's_charge": 0.67, "centre's_neighbours": [{"atoms": "Ga2–As5", "group": "AsH₃, which leaves", "length_ang": 2.438, "bond_order": 0.82, "charge": 0.2}, {"atoms": "Ga2–Cl3", "group": "Cl", "length_ang": 2.252, "bond_order": 0.75, "charge": -0.43, "hydrogen_bonds_accepted": 1, "angle_from_the_leaving_atom": 111}, {"atoms": "Ga2–Cl4", "group": "Cl", "length_ang": 2.231, "bond_order": 0.81, "charge": -0.43, "hydrogen_bonds_accepted": 0, "angle_from_the_leaving_atom": 114}, {"atoms": "Ga2–Cl6", "group": "Cl", "length_ang": 2.249, "bond_order": 0.76, "charge": -0.43, "hydrogen_bonds_accepted": 1, "angle_from_the_leaving_atom": 111}], "other_changing_bonds": [{"atoms": "O1–H11", "length_ang": 1.396, "bond_order": 0.27}, {"atoms": "As5–H11", "length_ang": 1.663, "bond_order": 0.67}]}, {"point": "intermediate 2", "what": "an intermediate with the bond whole, and a new group other than water on the metal", "molecules": "AsGaH₅OCl₃ + 3 H₂O", "free_energy_at_25_C_kJ_per_mol": {"ωB97M-V": -4.0, "PBE0-D3(BJ)": 3.8, "r²SCAN-D4": 2.1, "LC-ωPBE-D3(BJ)": -11.9, "ωB97M-V in C-PCM": -11.2}, "energy_without_thermal_terms_by_ωB97M-V_kJ_per_mol": -48.3, "centre": "Ga2", "centre's_charge": 0.76, "centre's_neighbours": [{"atoms": "Ga2–As5", "group": "AsH₃, which leaves", "length_ang": 2.719, "bond_order": 0.49, "charge": 0.31}, {"atoms": "Ga2–O1", "group": "OH₂", "length_ang": 2.04, "bond_order": 0.38, "charge": -0.72, "hydrogen_bonds_accepted": 0, "angle_from_the_leaving_atom": 178}, {"atoms": "Ga2–Cl3", "group": "Cl", "length_ang": 2.247, "bond_order": 0.76, "charge": -0.45, "hydrogen_bonds_accepted": 0, "angle_from_the_leaving_atom": 89}, {"atoms": "Ga2–Cl4", "group": "Cl", "length_ang": 2.25, "bond_order": 0.75, "charge": -0.45, "hydrogen_bonds_accepted": 0, "angle_from_the_leaving_atom": 89}, {"atoms": "Ga2–Cl6", "group": "Cl", "length_ang": 2.247, "bond_order": 0.76, "charge": -0.45, "hydrogen_bonds_accepted": 0, "angle_from_the_leaving_atom": 89}]}, {"point": "saddle 3", "what": "Between the two ends of its descents, Ga2–As5 breaks.", "unstable_mode_per_cm": "59i", "that_mode_mostly_changes": ["Ga2–As5"], "free_energy_at_25_C_kJ_per_mol": {"ωB97M-V": -3.6, "PBE0-D3(BJ)": 6.1, "r²SCAN-D4": 4.6, "LC-ωPBE-D3(BJ)": -9.2, "ωB97M-V in C-PCM": -12.1}, "energy_without_thermal_terms_by_ωB97M-V_kJ_per_mol": -48.5, "centre": "Ga2", "centre's_charge": 0.8, "centre's_neighbours": [{"atoms": "Ga2–As5", "group": "AsH₃, which leaves", "length_ang": 2.983, "bond_order": 0.32, "charge": 0.23}, {"atoms": "Ga2–O1", "group": "OH₂", "length_ang": 2.007, "bond_order": 0.4, "charge": -0.71, "hydrogen_bonds_accepted": 0, "angle_from_the_leaving_atom": 178}, {"atoms": "Ga2–Cl3", "group": "Cl", "length_ang": 2.225, "bond_order": 0.79, "charge": -0.43, "hydrogen_bonds_accepted": 0, "angle_from_the_leaving_atom": 85}, {"atoms": "Ga2–Cl4", "group": "Cl", "length_ang": 2.221, "bond_order": 0.8, "charge": -0.42, "hydrogen_bonds_accepted": 0, "angle_from_the_leaving_atom": 85}, {"atoms": "Ga2–Cl6", "group": "Cl", "length_ang": 2.222, "bond_order": 0.79, "charge": -0.42, "hydrogen_bonds_accepted": 0, "angle_from_the_leaving_atom": 85}]}, {"point": "the products' complex", "molecules": "GaH₂OCl₃ + AsH₃ + 3 H₂O", "free_energy_at_25_C_kJ_per_mol": {"ωB97M-V": -25.5, "PBE0-D3(BJ)": -18.0, "r²SCAN-D4": -19.8, "LC-ωPBE-D3(BJ)": -31.7, "ωB97M-V in C-PCM": -31.2}, "energy_without_thermal_terms_by_ωB97M-V_kJ_per_mol": -65.7, "centre": "Ga2", "centre's_charge": 0.92, "centre's_neighbours": [{"atoms": "Ga2–As5", "group": "AsH₃, which leaves", "length_ang": 4.558, "bond_order": 0, "charge": 0.12}, {"atoms": "Ga2–O1", "group": "OH₂", "length_ang": 1.922, "bond_order": 0.47, "charge": -0.72, "hydrogen_bonds_accepted": 0}, {"atoms": "Ga2–Cl3", "group": "Cl", "length_ang": 2.198, "bond_order": 0.84, "charge": -0.41, "hydrogen_bonds_accepted": 0}, {"atoms": "Ga2–Cl4", "group": "Cl", "length_ang": 2.202, "bond_order": 0.82, "charge": -0.41, "hydrogen_bonds_accepted": 0}, {"atoms": "Ga2–Cl6", "group": "Cl", "length_ang": 2.2, "bond_order": 0.84, "charge": -0.41, "hydrogen_bonds_accepted": 0}]}], "barrier": {"at_25_C_kJ_per_mol": {"ωB97M-V": 49.2, "PBE0-D3(BJ)": 44.0, "r²SCAN-D4": 43.6, "LC-ωPBE-D3(BJ)": 46.4, "ωB97M-V in C-PCM": 53.3}, "range_over_the_methods_kJ_per_mol": 9.7, "that_range_as_percent_of_ωB97M-V's_barrier": 20, "by_ωB97M-V_it_runs": "from intermediate 1 to saddle 2", "its_parts_by_ωB97M-V_kJ_per_mol": {"energy_in_a_vacuum": 49.1, "the_continuum": 5.5, "zero_point_energy": -9.3, "thermal_enthalpy": -2.3, "minus_T_times_entropy": 6.2}, "the_same_rise_by_the_structures'_B3LYP-D4_kJ_per_mol": 41.6}, "rates": [{"celsius": 25, "barrier_by_ωB97M-V_kJ_per_mol": 49.2, "log10_of_the_rate_per_second_with_1_mol_per_L_of_etchant_with_its_parts_together": {"ωB97M-V": 4.2, "PBE0-D3(BJ)": 5.1, "r²SCAN-D4": 5.2, "LC-ωPBE-D3(BJ)": 4.7, "ωB97M-V in C-PCM": 3.4}}, {"celsius": 80, "barrier_by_ωB97M-V_kJ_per_mol": 52.7, "log10_of_the_rate_per_second_with_1_mol_per_L_of_etchant_with_its_parts_together": {"ωB97M-V": 5.1, "PBE0-D3(BJ)": 5.1, "r²SCAN-D4": 4.9, "LC-ωPBE-D3(BJ)": 4.5, "ωB97M-V in C-PCM": 4.3}}], "another_path": {"mechanism": "binding first: the metal takes a new group, beside its waters or in place of one, and the bond breaks afterwards", "points": ["the reactants' complex", {"point": "saddle 4", "what": "Between the two ends of its descents, H19 moves from O9 to As5.", "unstable_mode_per_cm": "986i", "that_mode_mostly_changes": ["O9–H19", "As5–H19"], "free_energy_at_25_C_kJ_per_mol": {"ωB97M-V": 43.1, "PBE0-D3(BJ)": 28.2, "r²SCAN-D4": 29.2, "LC-ωPBE-D3(BJ)": 25.4, "ωB97M-V in C-PCM": 53.7}, "energy_without_thermal_terms_by_ωB97M-V_kJ_per_mol": -0.1, "centre": "Ga2", "centre's_charge": 0.83, "centre's_neighbours": [{"atoms": "Ga2–As5", "group": "AsH₃, which leaves", "length_ang": 2.428, "bond_order": 0.84, "charge": 0.16}, {"atoms": "Ga2–O1", "group": "OH₂", "length_ang": 1.949, "bond_order": 0.45, "charge": -0.72, "hydrogen_bonds_accepted": 0, "angle_from_the_leaving_atom": 107}, {"atoms": "Ga2–Cl3", "group": "Cl", "length_ang": 2.221, "bond_order": 0.83, "charge": -0.42, "hydrogen_bonds_accepted": 0, "angle_from_the_leaving_atom": 116}, {"atoms": "Ga2–Cl4", "group": "Cl", "length_ang": 2.218, "bond_order": 0.83, "charge": -0.42, "hydrogen_bonds_accepted": 0, "angle_from_the_leaving_atom": 115}], "other_changing_bonds": [{"atoms": "As5–H19", "length_ang": 1.702, "bond_order": 0.61}, {"atoms": "O9–H19", "length_ang": 1.329, "bond_order": 0.32}], "other_imaginary_modes_counted_as_real_per_cm": ["9i"]}, {"point": "intermediate 3", "what": "an intermediate with the bond whole, and no new group other than water on the metal", "molecules": "AsGaH₉O₃Cl₂⁺ + Cl⁻ + H₂O", "free_energy_at_25_C_kJ_per_mol": {"ωB97M-V": 5.4, "PBE0-D3(BJ)": 18.4, "r²SCAN-D4": 8.5, "LC-ωPBE-D3(BJ)": 0.1, "ωB97M-V in C-PCM": 7.0}, "energy_without_thermal_terms_by_ωB97M-V_kJ_per_mol": -50.0, "centre": "Ga2", "centre's_charge": 0.87, "centre's_neighbours": [{"atoms": "Ga2–As5", "group": "AsH₃, which leaves", "length_ang": 2.582, "bond_order": 0.6, "charge": 0.38}, {"atoms": "Ga2–O1", "group": "OH₂", "length_ang": 2.041, "bond_order": 0.38, "charge": -0.69, "hydrogen_bonds_accepted": 0, "angle_from_the_leaving_atom": 169}, {"atoms": "Ga2–Cl3", "group": "Cl", "length_ang": 2.309, "bond_order": 0.69, "charge": -0.5, "hydrogen_bonds_accepted": 0, "angle_from_the_leaving_atom": 93}, {"atoms": "Ga2–Cl4", "group": "Cl", "length_ang": 2.312, "bond_order": 0.7, "charge": -0.5, "hydrogen_bonds_accepted": 0, "angle_from_the_leaving_atom": 96}, {"atoms": "Ga2–O8", "group": "OH₂", "length_ang": 2.102, "bond_order": 0.33, "charge": -0.69, "hydrogen_bonds_accepted": 0, "angle_from_the_leaving_atom": 89}, {"atoms": "Ga2–O9", "group": "OH₂", "length_ang": 2.132, "bond_order": 0.32, "charge": -0.69, "hydrogen_bonds_accepted": 0, "angle_from_the_leaving_atom": 86}]}, {"point": "saddle 5", "what": "Between the two ends of its descents, Ga2–Cl6 forms.", "unstable_mode_per_cm": "5i", "that_mode_mostly_changes": ["Ga2–Cl6"], "free_energy_at_25_C_kJ_per_mol": {"ωB97M-V": 25.7, "PBE0-D3(BJ)": 28.7, "r²SCAN-D4": 29.6, "LC-ωPBE-D3(BJ)": 13.8, "ωB97M-V in C-PCM": 32.2}, "energy_without_thermal_terms_by_ωB97M-V_kJ_per_mol": -24.6, "centre": "Ga2", "centre's_charge": 0.77, "centre's_neighbours": [{"atoms": "Ga2–As5", "group": "AsH₃, which leaves", "length_ang": 2.495, "bond_order": 0.71, "charge": 0.43}, {"atoms": "Ga2–O1", "group": "OH₂", "length_ang": 1.951, "bond_order": 0.46, "charge": -0.71, "hydrogen_bonds_accepted": 0, "angle_from_the_leaving_atom": 126}, {"atoms": "Ga2–Cl3", "group": "Cl", "length_ang": 2.22, "bond_order": 0.83, "charge": -0.41, "hydrogen_bonds_accepted": 0, "angle_from_the_leaving_atom": 120}, {"atoms": "Ga2–Cl4", "group": "Cl", "length_ang": 2.33, "bond_order": 0.66, "charge": -0.52, "hydrogen_bonds_accepted": 0, "angle_from_the_leaving_atom": 93}, {"atoms": "Ga2–Cl6", "group": "Cl", "length_ang": 2.611, "bond_order": 0.41, "charge": -0.58, "hydrogen_bonds_accepted": 2, "angle_from_the_leaving_atom": 80}]}, "intermediate 2", "saddle 3", "the products' complex"], "barrier_at_25_C_kJ_per_mol": {"ωB97M-V": 43.1, "PBE0-D3(BJ)": 28.7, "r²SCAN-D4": 29.6, "LC-ωPBE-D3(BJ)": 25.4, "ωB97M-V in C-PCM": 53.7}}, "net_reaction": {"about": "That bond's reaction with the neutral reagent, between separate molecules in the continuum with no explicit water, each at 1 mol/L but for water, which is pure. Against eight measured equilibria, ωB97M-V's net reactions are 28 kJ/mol (109%) too favourable for the four in which HF replaces a borate's OH, and 6 (47%) off on average for the rest.", "smiles": "Cl + [OH2]->[Ga]([Cl])([Cl])[AsH2] >> [AsH3] + [OH2]->[Ga]([Cl])([Cl])[Cl]", "free_energy_at_25_C_kJ_per_mol": {"ωB97M-V": -54.8, "PBE0-D3(BJ)": -48.7, "r²SCAN-D4": -55.1, "LC-ωPBE-D3(BJ)": -55.5, "CCSD(T)": -51.9, "ωB97M-V in C-PCM": -52.5}, "energy_without_thermal_terms_by_ωB97M-V_kJ_per_mol": -50.6}, "other_saddles_or_held_points": {"about": "These are the structures' own B3LYP-D4 energies, with no thermal terms, above the reactants' complex. None is on the paths above.", "list": [{"between": ["the products' complex", "intermediate 3"], "is_a_saddle": true, "energy_kJ_per_mol": 41.0, "changing_bonds_ang": ["Ga–As 2.54", "Ga–Cl 3.03"]}]}, "starts_in_the_search": 10738, "doubts": ["Some of these results are doubtful; see the notes after them."], "series": ["GaCl₂(H₂O) bound to an element of group V, in which what changes is the group that leaves", "GaCl₂(H₂O)–AsH₂ with each etchant"], "structures_ang": {"the separate cluster": ["O -0.804 1.261 0.125", "Ga 0.120 -0.333 -0.781", "Cl -1.582 -0.985 -2.074", "Cl 1.599 0.726 -2.089", "As 0.951 -1.825 0.935", "H -1.007 2.040 -0.424", "H -0.329 1.594 0.908", "H -0.405 -1.832 1.637", "H 1.458 -0.647 1.764"], "the reactants' complex": ["O -1.345 -1.076 0.921", "Ga -2.384 0.297 -0.087", "Cl -2.912 1.666 1.609", "Cl -4.208 -0.908 -0.587", "As -1.021 1.234 -1.860", "Cl 0.378 -2.824 -0.864", "O 2.359 1.178 -1.246", "O 2.180 -0.792 0.340", "O 0.675 0.025 2.330", "H -0.842 -1.699 0.316", "H -0.655 -0.673 1.517", "H -2.052 2.291 -2.235", "H -1.509 0.239 -2.903", "H 0.885 -0.314 3.216", "H 1.441 1.349 -1.551", "H 2.862 0.974 -2.051", "H 1.600 -1.503 -0.101", "H 2.274 0.002 -0.328", "H 0.610 0.990 2.424", "H 1.665 -0.456 1.142"], "saddle 1": ["O 1.432 -2.202 0.555", "Ga -1.103 0.365 -1.244", "Cl -1.365 2.534 -0.196", "Cl -2.856 0.507 -2.640", "As 1.271 0.477 -1.786", "Cl -1.020 -2.278 -1.409", "O -1.913 -0.318 0.573", "O 0.405 -0.441 2.058", "O 1.273 1.883 1.482", "H 0.703 -2.322 -0.102", "H 2.148 -1.787 0.043", "H 1.079 -0.226 -3.126", "H 1.150 1.867 -2.407", "H -2.644 0.215 0.940", "H -2.234 -1.234 0.453", "H 0.817 0.488 1.844", "H 0.886 -1.156 1.469", "H -0.516 -0.401 1.696", "H 0.507 2.232 0.972", "H 1.983 1.797 0.824"], "intermediate 1": ["O 0.716 0.474 2.083", "Ga -1.366 -0.513 -1.906", "Cl -2.541 1.106 -0.805", "Cl -1.753 -2.397 -0.670", "As 1.012 -0.026 -2.093", "Cl -2.525 -0.855 -3.811", "O 2.584 -0.828 0.882", "O 0.144 2.380 0.452", "O -1.349 -1.049 2.242", "H -0.117 -0.122 2.144", "H 1.460 -0.077 1.644", "H 0.785 1.359 -2.688", "H 1.144 -0.698 -3.454", "H 0.800 2.388 -0.266", "H 2.334 -0.701 -0.058", "H 2.542 -1.788 1.026", "H 0.497 1.243 1.439", "H -0.688 2.095 0.019", "H -1.527 -1.446 1.364", "H -2.150 -0.544 2.456"], "saddle 2": ["O 1.960 -0.495 0.963", "Ga -1.055 1.586 -1.872", "Cl -0.648 -0.165 -3.228", "Cl -1.573 3.317 -3.181", "As 0.846 2.000 -0.402", "Cl -2.899 1.076 -0.689", "O 0.114 -0.692 2.924", "O -1.561 -1.530 0.930", "O 0.574 -2.054 -0.815", "H 1.582 -1.145 0.320", "H 1.516 0.690 0.372", "H 0.397 3.064 0.560", "H 1.848 2.756 -1.229", "H -0.589 -0.952 2.275", "H 1.360 -0.560 1.759", "H -0.150 0.182 3.250", "H -2.011 -0.779 0.504", "H -0.856 -1.785 0.293", "H 0.802 -2.950 -1.108", "H 0.342 -1.564 -1.627"], "intermediate 2": ["O -0.356 -0.186 1.370", "Ga -0.581 1.506 0.252", "Cl 0.822 2.600 1.625", "Cl 0.243 0.543 -1.608", "As -0.917 3.812 -1.149", "Cl -2.798 1.454 0.616", "O 2.094 -1.225 1.380", "O -1.403 -2.407 0.342", "O 1.177 -3.178 -0.383", "H 0.596 -0.494 1.426", "H 1.394 -3.003 -1.313", "H -1.823 3.792 -2.356", "H -1.498 5.006 -0.430", "H 1.896 -1.941 0.732", "H 2.747 -0.659 0.940", "H 0.296 4.466 -1.764", "H -0.550 -2.768 0.006", "H -1.940 -2.247 -0.450", "H 1.449 -4.098 -0.231", "H -0.846 -0.975 0.994"], "saddle 3": ["O -0.176 -1.335 -0.214", "Ga -0.609 0.308 -1.281", "Cl -0.100 1.797 0.292", "Cl -2.738 -0.260 -1.559", "As -1.276 2.682 -2.959", "Cl 0.900 -0.133 -2.851", "O 2.335 -1.369 0.732", "O 1.101 -1.093 3.250", "O -1.355 -1.497 2.126", "H -0.701 -1.411 0.647", "H -0.533 -1.303 2.646", "H -1.764 2.502 -4.384", "H -2.351 3.664 -2.533", "H 2.883 -0.635 0.409", "H 2.871 -2.167 0.595", "H -0.213 3.718 -3.273", "H 1.263 -0.201 3.594", "H 1.623 -1.144 2.419", "H -1.940 -0.738 2.279", "H 0.780 -1.385 0.062"], "the products' complex": ["O 0.688 0.873 1.356", "Ga 0.844 -0.856 2.180", "Cl -1.060 -1.188 3.225", "Cl 1.220 -2.345 0.601", "As -2.417 -2.182 -0.716", "Cl 2.551 -0.675 3.556", "O 2.634 1.552 -0.175", "O 0.907 1.352 -2.259", "O -1.207 1.007 -0.442", "H 1.509 1.167 0.815", "H -0.093 0.953 0.719", "H -2.451 -3.143 0.462", "H -3.791 -2.586 -1.231", "H -1.671 -3.147 -1.626", "H 2.941 2.463 -0.045", "H 2.106 1.564 -1.016", "H 0.773 2.125 -2.828", "H 0.086 1.281 -1.723", "H -1.649 0.132 -0.525", "H -1.921 1.655 -0.328"], "saddle 4": ["O -0.021 -1.539 1.311", "Ga -0.150 0.134 2.302", "Cl 1.290 -0.155 3.967", "Cl -2.231 0.119 3.069", "As 0.376 1.923 0.746", "Cl 0.055 -1.192 -2.873", "O 1.960 -1.412 -0.386", "O -1.886 -1.827 -0.485", "O -0.595 1.679 -2.115", "H 0.798 -1.527 0.709", "H -0.796 -1.667 0.666", "H -0.056 3.193 1.427", "H 1.871 2.062 0.830", "H -0.361 0.748 -2.405", "H 2.424 -0.567 -0.273", "H 1.446 -1.310 -1.224", "H -1.361 -1.634 -1.299", "H -2.540 -1.112 -0.432", "H -0.159 1.810 -0.866", "H -0.062 2.275 -2.669"], "intermediate 3": ["O -0.604 1.950 -0.361", "Ga 0.967 0.677 -0.087", "Cl 2.110 1.426 -1.948", "Cl 1.892 2.083 1.499", "As 2.603 -1.282 0.301", "Cl -2.244 -2.128 0.254", "O -3.000 0.906 -0.189", "O -0.166 -0.562 -1.351", "O -0.189 -0.196 1.478", "H -1.530 1.544 -0.299", "H -0.586 2.695 0.263", "H 4.054 -0.910 0.420", "H 2.414 -2.139 1.522", "H -0.669 0.466 2.004", "H -3.497 1.017 -1.015", "H -2.897 -0.068 -0.079", "H 0.388 -1.132 -1.911", "H -0.832 -1.164 -0.917", "H 2.658 -2.322 -0.784", "H -0.872 -0.863 1.200"], "saddle 5": ["O -1.298 0.265 -1.030", "Ga 0.574 0.655 -1.412", "Cl 0.839 2.632 -2.387", "Cl 0.473 -0.732 -3.282", "As 2.552 -0.536 -0.465", "Cl 0.638 1.737 0.963", "O -0.206 -1.012 2.361", "O -2.466 2.069 0.510", "O -1.469 -2.015 0.179", "H -1.411 -0.650 -0.593", "H -0.907 -2.667 -0.268", "H 3.254 -1.502 -1.373", "H 2.241 -1.354 0.750", "H 0.095 -0.153 1.990", "H 0.611 -1.475 2.603", "H 3.646 0.375 0.002", "H -2.790 2.836 0.010", "H -1.615 2.358 0.896", "H -1.784 0.936 -0.460", "H -0.978 -1.765 1.006"]}, "notes_on_the_results": {"doubts": ["For saddle 5: the surface is so flat that the vibrations don't confirm it as a saddle."]}, "run_times": ["search by a learned potential (OrbMol-v2) plus a model of solvation, 6 runs (11 to 20 atoms): 124 to 1,564 s each on 16 vCPUs (AMD EPYC, Intel Xeon).", "convergence of saddles, with the descents to their ends, by B3LYP-D4 in C-PCM water, in PySCF, 6 runs (20 atoms): 491 to 921 s each on 8 vCPUs (AMD EPYC, Intel Xeon).", "relaxation of the lowest candidates by B3LYP-D4 in C-PCM water, in PySCF, 7 runs (20 atoms): 307 to 682 s each on 8 vCPUs (AMD EPYC).", "vibrations by B3LYP-D4 in C-PCM water, in PySCF, 12 runs (20 atoms): 500 to 819 s each on 16 vCPUs (AMD EPYC, Intel Xeon).", "def2-TZVPD single points in PySCF, in four functionals in SMD water, and in ωB97M-V also in C-PCM and a vacuum, 18 runs (2 to 20 atoms): 9 to 990 s each on 4 vCPUs (AMD EPYC, Intel Xeon).", "search by a learned potential (OrbMol-v2) plus a model of solvation, 4 runs (2 to 9 atoms): 9 to 216 s each on 4 vCPUs (AMD EPYC).", "relaxation of the lowest candidates by B3LYP-D4 in C-PCM water, in PySCF, 5 runs (2 to 11 atoms): 16 to 324 s each on 4 vCPUs (AMD EPYC).", "vibrations by B3LYP-D4 in C-PCM water, in PySCF, 5 runs (2 to 11 atoms): 7 to 250 s each on 4 vCPUs (AMD EPYC)."]}